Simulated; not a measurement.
{"material": "Pnma Pt₂Ge₃(100) on Pnma Ru₄Si₃(001)", "family": "joints between two conductors", "design": {"substrate": "Ru4Si3", "film": "Pt2Ge3", "fit": 1}, "method": "One abrupt interface between two stoichiometric slabs in vacuum, at 0 K, with the film strained to the substrate. Indices are on the axes of each space group's standard setting. Each crystal was relaxed beforehand in r²SCAN+rVV10 in VASP. The learned potential PET-MAD ranked its faces and endings, and with D3 chose the arrangement, and but for magnetic metals and some other magnets set the film's thinning and inner displacements and each slab's far face, which DFT holds as they are. r²SCAN+rVV10 in our DFT code (PAW, 480 eV, dipole correction) relaxed up to 6 Å on each side of the interface, and the same atoms of each slab alone, for up to three pairs of endings. The values are those of the pair with the highest work of separation less the cost of its two cuts, which is the potential's less what the bare slabs gain in DFT.", "check_against_measurements": {"summary": "The works were compared with published values for 30 pairs. The 6 pairs of solid elements, whose values rest on estimated surface energies, were 0.27 J/m² off (root mean square), but the 24 of a metal on a carbide, nitride or boride, mostly measured as liquid drops and then raised by 28% (the median by which the solid metals' calculated surface energies exceed their liquids' measured surface tensions), were 1.3 J/m² too high on average, and their differences hardly beat predicting none (1.15 against 1.26 J/m²). The work functions of 41 faces, nearly all of elements, were 0.31 eV off, and 0.11 eV too low on average. Works between other compounds, and the distance, are unchecked. About a fifth of the library was added after this comparison: most of its magnets, ordered alloys and semimetals, every crystal of over 24 atoms, and those with Pr, Nd or a noble gas.", "properties": {"work of separation": {"bar": "missed, with an error in a change of 1.18 J/m², against a bar of 0.45 and 1.44 for predicting no change", "least_change_taken_as_resolved": "1.45 J/m²"}, "contact potential": {"bar": "missed, with an error in a change of 0.41 eV, against a bar of 0.30 and 0.82 for predicting no change", "least_change_taken_as_resolved": "0.45 eV"}}}, "warnings": ["Only those faces of Ru₄Si₃ that have small cells were tried, so it may have one of lower energy.", "Nothing tests how far the two crystals would react in time, or whether this interface could be grown. Other faces, endings or oxygen contents can give very different values."], "caution": "Some of these results are doubtful; see the notes after them.", "substrate": {"formula": "Ru4Si3", "space_group": "Pnma", "lattice_lengths_A": [5.172, 4.007, 17.111], "face": "(001)", "cells_in_the_ending": 1, "outer_planes_before_relaxing": "RuSi, Ru at 1.0 Å, Si at 1.5 Å, Ru at 2.3 Å", "on_the_relaxed_bare_face": "each element's outermost atom lies at a depth of 0.0 Å for Si and 0.1 Å for Ru", "bare_work_function_eV": 4.57}, "film": {"formula": "Pt2Ge3", "space_group": "Pnma", "lattice_lengths_A": [16.372, 3.434, 6.205], "face": "(100)", "cells_in_the_ending": 1, "outer_planes_before_relaxing": "Pt, Ge at 1.0 Å, Ge at 1.6 Å, Pt at 2.6 Å", "on_the_relaxed_bare_face": "each element's outermost atom lies at a depth of 0.0 Å for Ge and 0.2 Å for Pt", "note": "The lattice lengths are the unstrained crystal's, and the bare levels the strained film's.", "bare_work_function_eV": 4.77}, "fit": "4 cells of Pt₂Ge₃(100) on 4 of Ru₄Si₃(001), with [010] along [1-10], in 82.9 Å² and 192 atoms; the film is strained by +2.1% and −4.7% in the plane and +1.8% along its normal", "values": {"work_of_separation_J_per_m2": 3.13, "shortest_distance_across_A": 2.36, "contact_potential_eV": 0.2}, "standard_errors": {}, "definitions": {"work_of_separation_J_per_m2": "The energy to part the interface into two relaxed slabs, with the film still strained.", "shortest_distance_across_A": "The shortest distance between an atom of the substrate and one of the film.", "contact_potential_eV": "The film's work function less the substrate's, on the bare faces that join."}, "search": ["the learned potential PET-MAD, with D3's dispersion, relaxed 120 placings of 6 pairs of endings, and has a work of separation of 3.41 J/m² for this one", "Ru₄Si₃ ends, before relaxing and in one cell of its face, in RuSi, Ru at 1.0 Å, Si at 1.5 Å, Ru at 2.3 Å", "Pt₂Ge₃ ends, before relaxing and in one cell of its face, in Pt, Ge at 1.0 Å, Ge at 1.6 Å, Pt at 2.6 Å"], "other_endings": ["in the same DFT with Ru₄Si₃ ending in RuSi, RuSi at 1.1 Å, RuSi at 2.4 Å, which ranks 0.17 J/m² behind: contact potential +0.12 eV and work of separation 2.93 J/m², with a bare work function of 4.65 eV for Ru₄Si₃ and Pt–Si nearest across (its joined cell's furthest atom, of Pt, moved 1.99 Å; less sure, for a rearranged joined cell and a rearranged bare slab)", "in the same DFT with Ru₄Si₃ ending in RuSi, RuSi at 1.3 Å, RuSi at 2.4 Å, which ranks 0.34 J/m² behind: contact potential +0.12 eV and work of separation 2.80 J/m², with a bare work function of 4.65 eV for Ru₄Si₃ and Pt–Si nearest across (its joined cell's furthest atom, of Pt, moved 1.56 Å; less sure, for a rearranged joined cell and a rearranged bare slab)"], "bonding": "shortest distance across 2.36 Å (Ge–Ru, the film's atom first); contacts within 1.17 times their covalent radii and 0.7 Å of both atoms' shortest: Ge–Ru 14.5 per nm² at 2.36–3.07 Å, Pt–Si 9.6 per nm² at 2.40–2.68 Å, Pt–Ru 10.9 per nm² at 2.77–3.16 Å", "structure": {"cell_A": [[4.007, 5.172, 0.0], [-8.014, 10.344, 0.0], [0.0, 0.0, 46.08]], "symbols": "Si Ru Ru Si Si Ru Ru Si Ru Ru Si Ru Ru Si Si Ru Ru Si Si Ru Ru Si Ru Ru Si Ru Ru Si Si Ru Ru Si Si Ru Ru Si Ru Ru Si Ru Ru Si Si Ru Ru Si Si Ru Ru Si Ru Ru Si Ru Ru Si Si Ru Ru Si Si Ru Ru Si Ru Ru Si Ru Ru Si Si Ru Ru Si Si Ru Ru Si Ru Ru Si Ru Ru Si Si Ru Ru Si Si Ru Ru Si Ru Ru Si Ru Ru Si Si Ru Ru Si Si Ru Ru Si Ru Ru Si Ru Ru Si Ge Ge Pt Pt Ge Ge Pt Ge Ge Pt Ge Ge Pt Pt Ge Ge Pt Ge Ge Pt Ge Ge Pt Pt Ge Ge Pt Ge Ge Pt Ge Ge Pt Pt Ge Ge Pt Ge Ge Pt Ge Ge Pt Pt Ge Ge Pt Ge Ge Pt Ge Ge Pt Pt Ge Ge Pt Ge Ge Pt Ge Ge Pt Pt Ge Ge Pt Ge Ge Pt Ge Ge Pt Pt Ge Ge Pt Ge Ge Pt", "substrate_atoms": 112, "positions_from_the_learned_potential_A": [[-3.0, 9.56, 6.85], [-3.01, 6.87, 6.88], [-1.0, 8.71, 7.93], [-1.0, 5.99, 7.84], [-3.01, 7.73, 9.09], [-3.01, 10.34, 9.2], [-1.0, 6.94, 10.14], [-1.0, 9.66, 10.45], [-3.0, 8.56, 11.34], [-3.01, 5.97, 11.81], [-1.0, 7.12, 12.6], [-1.0, 9.52, 13.04], [-3.01, 7.71, 14.02], [-3.01, 10.32, 14.08], [-1.0, 8.54, 15.27], [-1.0, 6.07, 15.34], [-3.01, 9.45, 16.36], [-3.01, 6.98, 16.43], [-0.97, 5.2, 17.62], [-1.03, 7.79, 17.67], [-3.0, 5.91, 18.65], [-3.01, 8.26, 19.25], [-1.11, 9.56, 19.86], [-1.01, 6.97, 20.41], [-2.98, 5.85, 21.13], [-3.03, 8.54, 21.79], [-1.16, 5.29, 22.82], [-0.89, 7.93, 22.56], [-7.01, 9.56, 6.85], [-3.01, 12.04, 6.88], [-5.01, 8.71, 7.93], [-1.0, 11.16, 7.84], [-3.01, 12.91, 9.09], [-7.01, 10.34, 9.2], [-5.01, 6.94, 10.14], [-5.01, 9.66, 10.45], [-3.0, 13.73, 11.34], [-3.01, 11.14, 11.81], [-5.01, 7.12, 12.6], [-5.01, 9.52, 13.04], [-3.01, 12.88, 14.02], [-7.01, 10.32, 14.08], [-5.01, 8.54, 15.27], [-1.0, 11.24, 15.34], [-7.01, 9.45, 16.36], [-3.01, 12.15, 16.43], [-1.03, 10.37, 17.61], [-4.98, 7.79, 17.65], [-3.01, 11.24, 18.67], [-3.01, 13.64, 18.95], [-4.93, 9.56, 19.84], [-4.96, 6.99, 20.33], [-3.05, 10.87, 21.11], [-3.0, 13.73, 21.35], [-0.99, 10.42, 22.42], [-5.16, 7.89, 22.59], [1.0, 4.39, 6.85], [1.0, 1.69, 6.88], [-5.01, 13.88, 7.93], [-5.01, 11.16, 7.84], [1.0, 2.56, 9.09], [1.0, 5.17, 9.2], [-5.01, 12.12, 10.14], [3.01, 4.48, 10.45], [1.0, 3.39, 11.34], [-7.01, 11.14, 11.81], [-5.01, 12.29, 12.6], [3.01, 4.35, 13.04], [1.0, 2.54, 14.02], [1.0, 5.15, 14.08], [-5.01, 13.71, 15.27], [-5.01, 11.24, 15.34], [1.0, 4.28, 16.36], [1.0, 1.8, 16.43], [-4.97, 10.37, 17.6], [-5.04, 12.96, 17.64], [-7.02, 11.09, 18.61], [0.99, 3.12, 19.19], [2.91, 4.38, 19.83], [-5.06, 12.13, 20.33], [-7.0, 10.91, 21.02], [1.03, 3.4, 21.82], [-5.19, 10.41, 22.53], [-4.88, 13.05, 22.48], [-3.0, 4.39, 6.85], [1.0, 6.87, 6.88], [-1.0, 3.53, 7.93], [3.0, 5.99, 7.84], [1.0, 7.73, 9.09], [-3.01, 5.17, 9.2], [-1.0, 1.77, 10.14], [-1.0, 4.48, 10.45], [1.0, 8.56, 11.34], [1.0, 5.97, 11.81], [-1.0, 1.94, 12.6], [-1.0, 4.35, 13.04], [1.0, 7.71, 14.02], [-3.01, 5.15, 14.08], [-1.0, 3.37, 15.27], [3.01, 6.07, 15.34], [-3.01, 4.28, 16.36], [1.0, 6.98, 16.43], [2.97, 5.2, 17.59], [-0.98, 2.65, 17.65], [1.0, 6.06, 18.66], [1.0, 8.46, 19.02], [-0.9, 4.41, 19.89], [-0.95, 1.83, 20.28], [0.98, 5.72, 21.1], [1.01, 8.69, 21.41], [3.05, 5.25, 22.34], [-1.07, 2.72, 22.42], [-2.23, 6.06, 39.23], [-1.69, 11.85, 38.64], [-3.84, 5.24, 37.41], [-5.89, 8.89, 37.3], [-4.11, 7.51, 36.27], [-3.48, 13.24, 35.5], [-4.36, 5.64, 34.53], [-2.18, 12.24, 33.59], [-2.68, 6.42, 32.87], [-5.86, 8.86, 31.9], [-3.99, 7.39, 30.96], [-3.6, 13.31, 30.23], [-0.39, 10.83, 29.18], [-5.34, 8.49, 28.99], [-2.19, 5.9, 27.91], [-1.75, 11.87, 27.21], [-3.93, 5.23, 26.24], [-2.64, 13.33, 25.43], [-3.17, 6.52, 23.82], [-4.16, 8.72, 24.73], [-0.23, 8.65, 39.23], [-3.69, 9.26, 38.64], [-1.84, 7.83, 37.41], [-3.88, 11.48, 37.3], [-2.1, 10.1, 36.27], [-5.48, 10.65, 35.5], [-2.35, 8.23, 34.53], [-4.19, 9.65, 33.59], [-0.68, 9.01, 32.87], [-3.85, 11.45, 31.9], [-1.98, 9.98, 30.96], [-5.6, 10.72, 30.23], [-2.4, 8.24, 29.18], [-3.4, 11.05, 28.89], [-0.25, 8.52, 27.75], [-3.79, 9.22, 27.22], [-2.01, 7.64, 26.22], [-4.91, 11.02, 24.96], [-1.8, 9.82, 24.61], [-3.08, 11.89, 23.56], [-5.24, 12.53, 39.23], [-0.69, 2.8, 38.64], [-6.85, 11.71, 37.41], [-0.88, 5.01, 37.3], [0.9, 3.63, 36.27], [-2.47, 4.18, 35.5], [0.65, 1.76, 34.53], [-1.18, 3.19, 33.59], [-5.69, 12.88, 32.87], [-0.85, 4.99, 31.9], [1.02, 3.51, 30.96], [-2.59, 4.26, 30.23], [0.61, 1.77, 29.18], [-0.38, 4.54, 28.94], [-5.13, 12.53, 27.84], [-0.71, 2.83, 27.13], [-6.83, 11.76, 26.26], [-2.61, 3.95, 24.57], [1.97, 4.51, 24.32], [-0.21, 3.32, 24.67], [-7.24, 9.94, 39.23], [1.32, 5.38, 38.64], [-4.85, 14.29, 37.41], [1.13, 7.6, 37.3], [2.91, 6.22, 36.27], [-0.47, 6.77, 35.5], [2.66, 4.35, 34.53], [0.82, 5.77, 33.59], [-7.69, 10.3, 32.87], [1.16, 7.57, 31.9], [3.03, 6.1, 30.96], [-0.59, 6.84, 30.23], [2.61, 4.36, 29.18], [1.62, 7.25, 28.82], [-7.07, 9.94, 27.93], [1.24, 5.42, 27.19], [-4.73, 14.46, 26.35], [-0.37, 5.99, 25.27], [0.78, 1.08, 23.73], [1.08, 6.89, 23.55]], "relaxed_positions_A": [[-3.0, 9.56, 6.85], [-3.01, 6.87, 6.88], [-1.0, 8.71, 7.93], [-1.0, 5.99, 7.84], [-3.01, 7.73, 9.09], [-3.01, 10.34, 9.2], [-1.0, 6.94, 10.14], [-1.0, 9.66, 10.45], [-3.0, 8.56, 11.34], [-3.01, 5.97, 11.81], [-1.0, 7.12, 12.6], [-1.0, 9.52, 13.04], [-3.01, 7.71, 14.02], [-3.01, 10.32, 14.08], [-1.0, 8.54, 15.27], [-1.0, 6.07, 15.34], [-3.01, 9.45, 16.36], [-3.01, 6.98, 16.43], [-0.96, 5.19, 17.62], [-1.03, 7.79, 17.68], [-3.0, 5.91, 18.66], [-3.02, 8.25, 19.29], [-1.11, 9.55, 19.87], [-1.01, 6.94, 20.41], [-3.0, 5.82, 21.14], [-3.02, 8.55, 21.74], [-1.2, 5.29, 22.81], [-0.91, 7.9, 22.58], [-7.01, 9.56, 6.85], [-3.01, 12.04, 6.88], [-5.01, 8.71, 7.93], [-1.0, 11.16, 7.84], [-3.01, 12.91, 9.09], [-7.01, 10.34, 9.2], [-5.01, 6.94, 10.14], [-5.01, 9.66, 10.45], [-3.0, 13.73, 11.34], [-3.01, 11.14, 11.81], [-5.01, 7.12, 12.6], [-5.01, 9.52, 13.04], [-3.01, 12.88, 14.02], [-7.01, 10.32, 14.08], [-5.01, 8.54, 15.27], [-1.0, 11.24, 15.34], [-7.01, 9.45, 16.36], [-3.01, 12.15, 16.43], [-1.03, 10.36, 17.61], [-4.99, 7.79, 17.66], [-3.01, 11.22, 18.68], [-3.02, 13.61, 19.04], [-4.97, 9.55, 19.86], [-4.96, 6.97, 20.35], [-3.05, 10.88, 21.18], [-2.99, 13.7, 21.42], [-0.97, 10.38, 22.46], [-5.12, 7.85, 22.63], [1.0, 4.39, 6.85], [1.0, 1.69, 6.88], [-5.01, 13.88, 7.93], [-5.01, 11.16, 7.84], [1.0, 2.56, 9.09], [1.0, 5.17, 9.2], [-5.01, 12.12, 10.14], [3.01, 4.48, 10.45], [1.0, 3.39, 11.34], [-7.01, 11.14, 11.81], [-5.01, 12.29, 12.6], [3.01, 4.35, 13.04], [1.0, 2.54, 14.02], [1.0, 5.15, 14.08], [-5.01, 13.71, 15.27], [-5.01, 11.24, 15.34], [1.0, 4.28, 16.36], [1.0, 1.8, 16.43], [-4.97, 10.36, 17.6], [-5.03, 12.96, 17.65], [-7.02, 11.09, 18.62], [1.0, 3.09, 19.26], [2.92, 4.38, 19.84], [-5.05, 12.12, 20.34], [-6.99, 10.88, 21.04], [1.01, 3.39, 21.79], [-5.18, 10.4, 22.56], [-4.91, 13.03, 22.53], [-3.0, 4.39, 6.85], [1.0, 6.87, 6.88], [-1.0, 3.53, 7.93], [3.0, 5.99, 7.84], [1.0, 7.73, 9.09], [-3.01, 5.17, 9.2], [-1.0, 1.77, 10.14], [-1.0, 4.48, 10.45], [1.0, 8.56, 11.34], [1.0, 5.97, 11.81], [-1.0, 1.94, 12.6], [-1.0, 4.35, 13.04], [1.0, 7.71, 14.02], [-3.01, 5.15, 14.08], [-1.0, 3.37, 15.27], [3.01, 6.07, 15.34], [-3.01, 4.28, 16.36], [1.0, 6.98, 16.43], [2.97, 5.19, 17.59], [-0.98, 2.65, 17.67], [1.01, 6.07, 18.68], [0.99, 8.46, 19.04], [-0.91, 4.4, 19.9], [-0.94, 1.81, 20.31], [0.98, 5.71, 21.16], [1.0, 8.65, 21.42], [3.06, 5.22, 22.37], [-1.08, 2.73, 22.47], [-2.23, 6.07, 39.26], [-1.68, 11.86, 38.68], [-3.84, 5.25, 37.45], [-5.88, 8.9, 37.34], [-4.1, 7.52, 36.3], [-3.47, 13.25, 35.54], [-4.35, 5.65, 34.57], [-2.18, 12.25, 33.63], [-2.68, 6.43, 32.9], [-5.85, 8.88, 31.94], [-3.98, 7.4, 30.99], [-3.59, 13.32, 30.26], [-0.39, 10.84, 29.22], [-5.32, 8.49, 29.06], [-2.17, 5.91, 27.98], [-1.75, 11.86, 27.26], [-3.9, 5.25, 26.3], [-2.66, 13.32, 25.49], [-3.14, 6.48, 23.95], [-4.2, 8.69, 24.81], [-0.23, 8.66, 39.26], [-3.69, 9.27, 38.68], [-1.83, 7.84, 37.45], [-3.88, 11.49, 37.34], [-2.1, 10.11, 36.3], [-5.47, 10.66, 35.54], [-2.35, 8.24, 34.57], [-4.18, 9.66, 33.63], [-0.67, 9.02, 32.9], [-3.85, 11.46, 31.94], [-1.98, 9.99, 30.99], [-5.59, 10.73, 30.26], [-2.39, 8.25, 29.22], [-3.38, 11.04, 28.95], [-0.24, 8.51, 27.79], [-3.79, 9.21, 27.26], [-2.02, 7.62, 26.23], [-4.9, 11.0, 25.03], [-1.78, 9.84, 24.68], [-3.08, 11.87, 23.62], [-5.23, 12.54, 39.26], [-0.68, 2.81, 38.68], [-6.84, 11.72, 37.45], [-0.87, 5.02, 37.34], [0.91, 3.65, 36.3], [-2.47, 4.19, 35.54], [0.66, 1.77, 34.57], [-1.18, 3.2, 33.63], [-5.68, 12.9, 32.9], [-0.84, 5.0, 31.94], [1.03, 3.52, 30.99], [-2.59, 4.27, 30.26], [0.61, 1.78, 29.22], [-0.36, 4.54, 28.99], [-5.11, 12.51, 27.85], [-0.68, 2.84, 27.17], [-6.86, 11.72, 26.33], [-2.57, 3.88, 24.7], [2.03, 4.58, 24.4], [-0.15, 3.36, 24.73], [-7.24, 9.95, 39.26], [1.32, 5.39, 38.68], [-4.84, 14.3, 37.45], [1.13, 7.61, 37.34], [2.91, 6.23, 36.3], [-0.47, 6.78, 35.54], [2.66, 4.36, 34.57], [0.83, 5.78, 33.63], [-7.69, 10.31, 32.9], [1.16, 7.58, 31.94], [3.03, 6.11, 30.99], [-0.58, 6.85, 30.26], [2.62, 4.37, 29.22], [1.64, 7.25, 28.88], [-7.05, 9.92, 28.02], [1.27, 5.42, 27.22], [-4.7, 14.49, 26.41], [-0.34, 6.0, 25.33], [0.79, 1.08, 23.8], [1.06, 6.88, 23.57]], "largest_force_eV_per_A": 0.041}, "notes_on_the_results": {"warnings": ["The joined cell has rearranged, moving an atom of Pt in Pt₂Ge₃ by 1.7 Å, and another search could end elsewhere.", "Alone, the slab of Pt₂Ge₃ has rearranged, moving an atom of Pt by 1.9 Å. Its bare levels are that slab's, and the work is measured against it."]}, "run_times": ["structure search with the learned potential PET-MAD and D3 (192 atoms): 898 s on 16 vCPUs (AMD EPYC).", "r²SCAN+rVV10 relaxation of a slab in our DFT code, 7 runs (80 to 192 atoms): 273 to 1,489 s each on 16 vCPUs (AMD EPYC, Intel Xeon).", "r²SCAN+rVV10 single point of a slab in our DFT code, 3 runs (192 atoms): 594 to 898 s each on 60 vCPUs (Intel Xeon).", "r²SCAN+rVV10 single point of a slab in our DFT code, 4 runs (80 to 112 atoms): 231 to 458 s each on 16 vCPUs (AMD EPYC, Intel Xeon)."]}